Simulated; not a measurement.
{"formula": "PtSe2F", "space_group": "P-1", "property": "lattice thermal conductivity", "of": {"temperature_K": 600}, "method": {"name": "the phonons' Boltzmann equation with three-phonon, four-phonon and isotope scattering, and wave-like tunnelling between branches, on forces from r²SCAN+rVV10", "program": "The DFT code, phono3py 4.13 and FourPhonon 1.3, with our own scripts for the force constants", "known_error": "In our test of r²SCAN+rVV10 near 300 K on 14 crystals of layers or chains, and none of molecules, it was typically a factor of 1.4 from the measured value, and mostly too high."}, "notes": ["The crystal is taken as perfectly ordered, and any mixing of its elements on one kind of site, as in a solid solution, would usually lower the conductivity, and greatly if their masses differ widely.", "The conductivity is a mean over directions, for the perfect lattice as it is at 0 K, whether or not that survives to this temperature.", "The force constants were fitted to the forces in 178 randomly displaced supercells, with Born charges found by perturbation theory with r²SCAN.", "The strongest bonds set the cubic forces' share, which says little of a loosely held atom.", "The carriers' medians are weighted by the heat that each mode carries, and that of the free path needn't be the product of the other two. These medians follow whichever modes still carry the heat, so more scattering can raise them.", "Branches are counted from the lowest at each wavevector.", "The phonons' mesh has 1,377 wavevectors, and a listed mode's share of the heat is that of all its equivalent wavevectors together. The modes nearest Γ also stand for the longer waves that the mesh misses, so their shares, and those of the lowest frequencies, depend on the mesh. The four-phonon rates are sampled at random, so the lifetime and share of a mode that is scattered mostly that way can be far off.", "Tunnelling between branches is in the conductivity, and is left out of the shares of the heat and of the medians.", "An element's sites are numbered in the order in which the structure lists them.", "Wavevectors q are in the reciprocal axes of the conventional cell.", "The values leave out spin–orbit coupling."], "caution": "Some of these results are doubtful; see the notes after them.", "values": {"conductivity_W_per_m_K": 1.9, "conductivity_by_axis_W_per_m_K": {"a": null, "b": null, "c": null}, "principal_conductivities_W_per_m_K": [null, null, 3.4], "isotopically_pure_conductivity_W_per_m_K": 1.9, "conductivity_in_100_nm_grains_W_per_m_K": 1.6, "frequency_below_which_heat_is_carried_in_100_nm_grains_cm-1": {"50%": 49, "90%": 123}, "percent_of_heat_by_the_lowest_three_branches_in_100_nm_grains": 74, "lattice_thermal_diffusivity_mm2_per_s": 0.89, "isochoric_heat_capacity_MJ_per_m3_K": 2.14, "heat_carriers": {"median_free_path_nm": 13, "median_speed_km_per_s": 2.1, "median_lifetime_ps": 5.8, "percent_of_heat_capacity_that_carries_half_the_heat": 1.5}, "frequency_below_which_heat_is_carried_cm-1": {"50%": 44, "90%": 111}, "percent_of_heat_by_frequency_cm-1": {"0 to 20": 15, "20 to 40": 30, "40 to 60": 24, "60 to 80": 12, "80 to 100": 6, "100 to 120": 4, "120 to 140": 3, "140 to 160": 1, "160 to 180": 2, "over 180": 3}, "percent_of_heat_by_branch": {"1": 17, "2": 28, "3": 34, "4": 4, "5": 4, "6": 2, "7 to 24": 11}, "modes_that_carry_the_most_heat": [{"branch": 3, "at": "q = (0, 1/9, 1/9)", "equivalent_wavevectors": 2, "frequency_cm-1": 24, "speed_km_per_s": 3.9, "lifetime_ps": 39, "percent_of_heat": 2.4}, {"branch": 3, "at": "q = (0, 1/9, 0)", "equivalent_wavevectors": 2, "frequency_cm-1": 24, "speed_km_per_s": 4.2, "lifetime_ps": 26, "percent_of_heat": 2.1}, {"branch": 3, "at": "q = (1/17, −1/9, 0)", "equivalent_wavevectors": 2, "frequency_cm-1": 34, "speed_km_per_s": 4.2, "lifetime_ps": 31, "percent_of_heat": 2.0}, {"branch": 2, "at": "q = (1/17, 1/9, 1/9)", "equivalent_wavevectors": 2, "frequency_cm-1": 17, "speed_km_per_s": 2.9, "lifetime_ps": 60, "percent_of_heat": 1.9}, {"branch": 3, "at": "q = (1/17, 0, 0)", "equivalent_wavevectors": 2, "frequency_cm-1": 20, "speed_km_per_s": 3.7, "lifetime_ps": 35, "percent_of_heat": 1.9}, {"branch": 3, "at": "q = (0, 0, 1/9)", "equivalent_wavevectors": 2, "frequency_cm-1": 13, "speed_km_per_s": 2.2, "lifetime_ps": 38, "percent_of_heat": 0.8}, {"branch": 2, "at": "q = (1/17, 0, 1/9)", "equivalent_wavevectors": 2, "frequency_cm-1": 14, "speed_km_per_s": 2.8, "lifetime_ps": 25, "percent_of_heat": 0.8}, {"branch": 3, "at": "q = (1/17, 0, 1/9)", "equivalent_wavevectors": 2, "frequency_cm-1": 22, "speed_km_per_s": 3.2, "lifetime_ps": 18, "percent_of_heat": 0.8}], "heat_capacity_weighted_anharmonic_linewidth_percent_of_frequency": 4.5, "that_linewidth_without_four_phonon_scattering_percent": 2.2, "cubic_forces_at_classical_thermal_displacements_percent_of_harmonic": 23, "four_phonon_percent_of_heat_carrying_phonons_scattering": 25, "tunnelling_percent_of_conductivity": 10}, "structure": {"cell": {"a": 3.76, "b": 6.542, "c": 6.326, "alpha": 82.42, "beta": 80.27, "gamma": 85.69}, "sites": [["Pt", "1a", 0, 0, 0], ["Pt", "1e", 0.5, 0.5, 0], ["Se", "2i", 0.0178, 0.3398, 0.7764], ["Se", "2i", 0.4224, 0.151, 0.2022], ["F", "2i", 0.2155, 0.7145, 0.443]], "relaxed_in": "r²SCAN+rVV10", "starting_structure": "a calculated one from the Alexandria database"}, "ground_state": {"method": "r²SCAN+rVV10", "program": "dft", "energy_above_hull_meV_per_atom": 115, "magnetic_order": "none"}, "notes_on_the_results": {"notes": ["The direction of the lowest principal value lies 1° from the normal to a and b.", "The lowest value by direction isn't settled, since much of it is tunnelling between modes, which this method overestimates across weakly bound layers or chains. So only the highest counts as a value.", "The conductivity would be 44% higher without four-phonon scattering, and 2% lower in the relaxation-time approximation.", "Our own correction for the longest sound waves, which phono3py's mesh samples poorly, gives 8% of the conductivity.", "The grains' walls are taken to scatter every phonon. The conductivity in grains includes 0.19 W/(m K) of tunnelling, which was calculated again with the walls' scattering added to the modes' widths.", "Tunnelling isn't calculated again for the mean values without four-phonon scattering and with one isotope of each element, but is held at 0.18 W/(m K).", "By the fitted force constants, the lowest optical mode at Γ is 81 cm⁻¹, with 64% of its kinetic energy on Se (62% on Se1) and 36% on F; and the lowest mode of the waves that double the cell, at q = (0, 0, 1/2), is 26 cm⁻¹, moving the atoms mostly along a, with 56% of its kinetic energy on Pt (29% on Pt2 and 27% on Pt1) and 40% on Se (21% on Se1 and 19% on Se2). Under 40 cm⁻¹ the fit can be off by tens of cm⁻¹, and can hide a weak instability. A mode can be low because its atoms are heavy, so these shares needn't show which atom is held most loosely.", "At 600 K its phonons are strongly damped. Heat then also shifts their frequencies, which is left out, and can change the value by a third or more.", "A separate calculation of its harmonic spectrum, by frozen waves, found no imaginary mode at its own wavevectors.", "The remaining notes are on the crystal's structure and ground state.", "In r²SCAN+rVV10, a gap as narrow as this crystal's is often half the real one, or less."]}, "run_times": {"this_property": ["Drawing of randomly displaced supercells: 1 s on 4 vCPUs (AMD EPYC).", "r²SCAN+rVV10 single point, 182 runs: from 9 s (24 atoms, 48 k-points) to 70 s (40 atoms, 42 k-points) on 16 vCPUs, summing to 95 min.", "r²SCAN DFPT permittivity and Born charges with their ground state (8 atoms, 270 k-points, further k-points of its own for the field's response): 1.8 min on 16 vCPUs (AMD EPYC).", "phono3py and FourPhonon, phonon Boltzmann transport with three-phonon scattering and randomly sampled four-phonon processes, after a fit of force constants to given forces (8 atoms, 1,377 three-phonon q-points): 9.7 min on 16 vCPUs (AMD EPYC).", "Together these used 28 vCPU-hours."]}}